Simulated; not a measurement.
{"material": "amorphous Al₆₉B₃₁ oxynitride with 28% N", "family": "silicate glasses and oxynitrides", "design": {"base": "Al", "second": "B", "second_percent": 31, "third": null, "third_percent": 0, "fourth": null, "fourth_percent": 0, "nitrogen": 28}, "nominal_atomic_percent": {"Al": 29.8, "B": 13.39, "N": 15.91, "O": 40.91}, "method": "The learned potential PET-MAD-S 1.6 cooled 6 melts of about 100 atoms (starting temperature 3300 to 3800 K) at 91 to 110 K/ps, with its pressure corrected to DFT's, to 45% of their starting temperature, and then to 300 K in a few ps. r²SCAN+rVV10 then relaxed each glass's atoms and volume at 0 K. Springs kept the hot anions from pairing. So fast a quench leaves more disorder than a real glass has, and the composition may really crystallise or unmix. VASP then calculated the cells in r²SCAN+rVV10 at one k-point, without spin. A cell counts as relaxed if no force is over 0.15 eV/Å. A learned potential proposes how the ions follow a strain or a field, and directions in which it slides are pinned. That can leave one cell's modulus a fifth too high. The moduli are Voigt's averages, an upper bound. Neighbours are counted within 1.32 times the cation's usual distance to its three nearest anions, and their means are over the cations. The mean bond length averages each kind of bond's median. The formation energy is from the elements' crystals and molecules, whose runs had their own cutoff and k-meshes, with no correction. The electrons' responses are plain r²SCAN's. The spectrum is of independent electrons on a finer mesh, with the empty bands raised by HSE06's shift. Tauc's line is fitted where α is 30,000 to 200,000 per cm, and no gap is given where it ends well below the cells' lowest transitions. The index is at 633 nm, from ε∞ in a finite field, with that spectrum's dispersion.", "check_against_measurements": {"summary": "Against measurements on dense films and bulk glasses of oxides and oxynitrides, this method's mean error, and its root-mean-square error in a change, were: density 1% low and 5% (45 cases); Young's modulus 18% low and 21% (29 cases); index 1% high and 3% (34 cases); dielectric constant κ 3% low and 37% (76 cases); Tauc gap 13% low and 23% (31 cases, and 1 with no value). Over amorphous materials of all sorts, they were 1% high and 2% for 50 bond lengths, and 1% high and 13% for 53 coordination numbers. No formation energy or thermal conductivity was compared.", "properties": {"density": {"bar": "met", "least_change_taken_as_resolved": "12%"}, "Young's modulus": {"bar": "missed, with an error in a change of 21% (23% among films), against a bar of 11% and 64% for predicting no change", "least_change_taken_as_resolved": "26%"}, "refractive index": {"bar": "missed, with an error in a change of 4.1% among films, against a bar of 3.5% and 19% for predicting no change", "least_change_taken_as_resolved": "7%"}, "dielectric constant κ": {"bar": "missed, with an error in a change of 37% (45% among films), against a bar of 15% and 90% for predicting no change", "least_change_taken_as_resolved": "45%"}, "Tauc gap": {"bar": "missed, with an error in a change of 23%, against a bar of 9% and 39% for predicting no change", "least_change_taken_as_resolved": "26%"}, "mean bond length": {"bar": "missed, with an error in a change of 2.7% among films, against a bar of 2% and 22% for predicting no change", "least_change_taken_as_resolved": "4%"}, "mean coordination number": {"bar": "missed, with an error in a change of 13% (15% among films), against a bar of 10% and 69% for predicting no change", "least_change_taken_as_resolved": "17%"}}}, "density_g_per_cm3": {"mean": 2.884, "standard_error": 0.043, "cells": 6}, "youngs_modulus_gpa": {"mean": 154.728, "standard_error": 7.878, "cells": 6}, "refractive_index": {"mean": 1.754, "standard_error": 0.014, "cells": 4}, "static_dielectric_constant": {"mean": 8.399, "standard_error": 0.505, "cells": 4}, "tauc_gap_ev": {"mean": 5.289, "standard_error": 0.061, "cells": 4}, "mean_coordination": {"mean": 4.069, "standard_error": 0.045, "cells": 6}, "mean_bond_length_angstrom": {"mean": 1.74, "standard_error": 0.003, "cells": 6}, "formation_energy_ev_per_atom": {"mean": -2.449, "standard_error": 0.006, "cells": 6}, "reuss_lower_bound_on_youngs_modulus_gpa": 139.151, "neighbours": {"Al": {"N": {"number": 1.235, "median_distance_angstrom": 1.88}, "O": {"number": 3.302, "median_distance_angstrom": 1.82}}, "B": {"N": {"number": 1.432, "median_distance_angstrom": 1.441}, "O": {"number": 1.605, "median_distance_angstrom": 1.406}}, "N": {"Al": {"number": 2.302, "median_distance_angstrom": 1.88}, "B": {"number": 1.208, "median_distance_angstrom": 1.441}}, "O": {"Al": {"number": 2.402, "median_distance_angstrom": 1.82}, "B": {"number": 0.528, "median_distance_angstrom": 1.406}}}, "spectrum": {"note": "Near and below the gap it includes the defect states that so fast a quench leaves.", "photon_energy_ev": [4.3, 4.8, 5.3, 5.8, 6.3, 6.8, 7.3, 7.8, 8.3], "epsilon_2": [0.0, 0.005, 0.029, 0.119, 0.373, 0.75, 1.1, 1.614, 1.961]}, "notes_on_the_results": {"remarks": ["HSE06's highest filled and lowest empty levels at Γ, which may be a defect's, lie 4.70, 4.66, 4.74, 4.88 eV apart in the cells. It puts the six levels on each side of the gap 0.95 eV further apart, on average, than r²SCAN does.", "Tauc's line is fitted to the cells' mean r²SCAN spectrum of independent electrons, raised by that much, where α is 30,000 to 200,000 cm⁻¹. α first reaches 10,000 cm⁻¹ at 5.60 eV and 100,000 cm⁻¹ at 6.65 eV.", "The cells' own indices are 1.713, 1.771, 1.771, 1.761, and those cells' mean density is 2.885 g/cm³."]}, "run_times": ["melt and quench on the learned potential PET-MAD-S 1.6 (with VASP's single points, to correct its pressure), 6 runs (97 to 102 atoms): 2,567 to 3,614 s each on 4 vCPUs (Intel Xeon).", "r²SCAN+rVV10 relaxation in VASP, 6 runs (97 to 102 atoms): 227 to 551 s each on 16 vCPUs (AMD EPYC, Intel Xeon).", "r²SCAN response to a field in VASP, 4 runs (97 to 102 atoms): 422 to 831 s each on 16 vCPUs (AMD EPYC, Intel Xeon).", "r²SCAN+rVV10 force constants in VASP, 4 runs (97 to 102 atoms): 415 to 851 s each on 16 vCPUs (AMD EPYC, Intel Xeon).", "r²SCAN+rVV10 elastic constants in VASP, 6 runs (97 to 102 atoms): 381 to 776 s each on 16 vCPUs (AMD EPYC, Intel Xeon).", "HSE06 levels in VASP, 4 runs (97 to 102 atoms): 57 to 128 s each on 16 vCPUs (AMD EPYC, Intel Xeon).", "r²SCAN optical spectrum in VASP, 4 runs (97 to 102 atoms): 255 to 435 s each on 16 vCPUs (AMD EPYC)."]}